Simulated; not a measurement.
{"material": "amorphous Sc₂Zn₂O₅ on GaN", "family": "amorphous insulators on GaN and silicon carbide", "design": {"channel": "GaN", "host": "Zn", "guest": "Sc", "share": 0.5, "nitrogen": 0}, "what": "one cell of amorphous Sc₂Zn₂O₅", "formula": "Sc26Zn26O65", "method": "Quenched from the melt with the learned potential PET-MAD, which also gave the vibrations, and relaxed with its cell in r²SCAN (our DFT code). The gap with vibrations is from one snapshot, so its difference from the gap at rest is noisy. A gap is at Γ. It passes over one filled level for every 20 anions, and up to as many empty ones that are spread over fewer than ten atoms. The optical permittivity is from r²SCAN in VASP.", "check_against_measurements": {"summary": "Barriers for holes were compared with 18 photoemission values from three groups, mostly of simple oxides on GaN. A change of insulator within one group's values was 0.63 eV off, against 1.03 eV for predicting no change, but among the metal oxides alone it was hardly better than predicting no change. Barriers for electrons failed the same check (1.6 eV off, no better than no change), and oxynitrides, the interface's own dipole and the other properties are unchecked.", "properties": {"barrier for holes": {"bar": "missed, with an error in a change of 0.63 eV, where 0.5 was allowed and predicting no change gives 1.03", "least_change_taken_as_resolved": "0.65 eV"}}, "failed": {"barrier for electrons": "an error in a change of 1.63 eV, against a bar of 0.50 and 1.60 for predicting no change"}}, "known_limit": "Against 12 measured cases on GaN and SiC, ten of this method's conduction edges were within about 0.8 eV, as often high as low. MgO's was about 3 eV too low, and that of an oxide of Al and Ti 1.5 eV too high. So a change in the barrier for electrons between insulators was no better than predicting none.", "caveats": ["By our own rule, a cell is partly crystallised if its cations' strongest Bragg peak is over half a perfect crystal's. Glassy ones have 0.15 to 0.4 of it, and some lie between.", "The hybrid's gaps of these glasses can miss those of real films by about 2 eV either way. Silica's is 9.9 eV against a measured 8.9 (Afanas'ev and Stesmans, 2000), and MgO's barriers on GaN are 2.3 eV for holes and 0.1 for electrons, against a measured 1.2 and 2.8 (Supardan and colleagues, 2019)."], "quench_ps": 14.7, "partly_crystallised": false, "density_g_cm3": 4.454, "optical_permittivity_zz": 4.088, "gap_ev": {"r2scan": 2.982, "hse06": 4.142, "dielectric_dependent_pbe0": 4.826, "dielectric_dependent_pbe0_with_vibrations": 4.492}, "cations": {"Sc": {"anions_around": 5.731, "median_bond_angstrom": 2.101}, "Zn": {"anions_around": 3.962, "median_bond_angstrom": 1.98}}, "largest_force_left_ev_angstrom": 0.025, "structure_from_learned_potential": {"lattice_angstrom": [[11.365, 0.0, 0.0], [0.0, 11.365, 0.0], [0.0, 0.0, 11.365]], "sites_fractional": [["O", 0.8119, 0.6395, 0.2326], ["O", 0.6144, 0.9995, 0.4702], ["Zn", 0.3966, 0.2173, 0.9782], ["O", 0.1512, 0.3349, 0.7872], ["Sc", 0.8029, 0.9126, 0.8536], ["Sc", 0.1753, 0.4242, 0.6296], ["Sc", 0.087, 0.0848, 0.9966], ["Sc", 0.7102, 0.6025, 0.5871], ["O", 0.3516, 0.3132, 0.2268], ["Zn", 0.0107, 0.6794, 0.2643], ["O", 0.1112, 0.3525, 0.1996], ["Sc", 0.6372, 0.0745, 0.0911], ["Zn", 0.6267, 0.6829, 0.8696], ["O", 0.6203, 0.4438, 0.1934], ["Sc", 0.8254, 0.4692, 0.298], ["Zn", 0.2529, 0.4124, 0.1366], ["Sc", 0.6819, 0.0532, 0.6233], ["O", 0.8637, 0.4193, 0.1278], ["O", 0.8806, 0.0389, 0.379], ["Sc", 0.4837, 0.4941, 0.7523], ["O", 0.9058, 0.3113, 0.3344], ["Sc", 0.5248, 0.9412, 0.8533], ["O", 0.3384, 0.7733, 0.1006], ["Sc", 0.5839, 0.59, 0.3395], ["O", 0.8716, 0.6577, 0.6237], ["O", 0.4477, 0.8588, 0.36], ["Sc", 0.5253, 0.2924, 0.2263], ["Zn", 0.0925, 0.5731, 0.9589], ["O", 0.7066, 0.4858, 0.4365], ["O", 0.01, 0.3785, 0.5558], ["O", 0.9159, 0.7794, 0.8724], ["O", 0.2567, 0.1538, 0.045], ["O", 0.1692, 0.6882, 0.8503], ["Sc", 0.3184, 0.9742, 0.0131], ["O", 0.1166, 0.2124, 0.3893], ["O", 0.6143, 0.7081, 0.4731], ["O", 0.0432, 0.1124, 0.5915], ["O", 0.4195, 0.0896, 0.8603], ["O", 0.6772, 0.9214, 0.1959], ["Sc", 0.2095, 0.1208, 0.5121], ["Zn", 0.9848, 0.9622, 0.6436], ["Zn", 0.8602, 0.5802, 0.063], ["Zn", 0.7146, 0.3479, 0.0694], ["Zn", 0.5974, 0.2289, 0.8468], ["O", 0.9566, 0.5224, 0.8557], ["O", 0.6826, 0.0709, 0.8911], ["O", 0.1086, 0.5926, 0.6308], ["O", 0.4988, 0.4277, 0.5919], ["Zn", 0.1673, 0.8132, 0.4989], ["O", 0.9201, 0.2372, 0.778], ["Zn", 0.2944, 0.6272, 0.4145], ["Sc", 0.9355, 0.1813, 0.4577], ["Zn", 0.8729, 0.3281, 0.6471], ["O", 0.7417, 0.4366, 0.6724], ["O", 0.0978, 0.84, 0.6595], ["O", 0.4276, 0.534, 0.3677], ["O", 0.7801, 0.2095, 0.5479], ["O", 0.5337, 0.2873, 0.4115], ["Zn", 0.7827, 0.4755, 0.8362], ["Sc", 0.9976, 0.8325, 0.0257], ["O", 0.8268, 0.972, 0.6895], ["Zn", 0.0047, 0.363, 0.8748], ["O", 0.7892, 0.1825, 0.1001], ["Sc", 0.9528, 0.2596, 0.1637], ["O", 0.0128, 0.6553, 0.0812], ["O", 0.9977, 0.2409, 0.9901], ["O", 0.1482, 0.9093, 0.0197], ["O", 0.3303, 0.7474, 0.5544], ["Zn", 0.2401, 0.9347, 0.7504], ["O", 0.0593, 0.1078, 0.1795], ["O", 0.3145, 0.519, 0.731], ["O", 0.5663, 0.924, 0.6822], ["Sc", 0.8372, 0.1708, 0.9248], ["Sc", 0.2268, 0.1665, 0.2326], ["O", 0.1749, 0.7242, 0.3411], ["O", 0.1513, 0.9648, 0.4204], ["Sc", 0.6434, 0.3336, 0.5468], ["O", 0.5728, 0.1942, 0.6707], ["O", 0.5958, 0.1284, 0.255], ["O", 0.4939, 0.9668, 0.049], ["O", 0.1511, 0.0557, 0.8333], ["Zn", 0.5753, 0.5654, 0.0704], ["Sc", 0.4828, 0.8477, 0.1865], ["Sc", 0.5082, 0.836, 0.5282], ["Zn", 0.0206, 0.9857, 0.2981], ["Sc", 0.0823, 0.3862, 0.3707], ["Sc", 0.3258, 0.6922, 0.9481], ["Sc", 0.0045, 0.6901, 0.7472], ["O", 0.4332, 0.3279, 0.8377], ["O", 0.2916, 0.276, 0.5898], ["O", 0.476, 0.5956, 0.93], ["Zn", 0.0807, 0.1778, 0.7453], ["Sc", 0.388, 0.3811, 0.4605], ["O", 0.5475, 0.2357, 0.0534], ["O", 0.2903, 0.982, 0.1952], ["Zn", 0.2535, 0.6757, 0.6894], ["O", 0.5946, 0.6288, 0.7157], ["O", 0.6572, 0.8365, 0.9116], ["O", 0.2466, 0.5078, 0.003], ["Zn", 0.7355, 0.7744, 0.2041], ["O", 0.3162, 0.0356, 0.6305], ["Sc", 0.396, 0.1755, 0.7046], ["Zn", 0.1963, 0.8283, 0.1951], ["O", 0.7293, 0.323, 0.9006], ["O", 0.5704, 0.6925, 0.1892], ["Zn", 0.2811, 0.4096, 0.8678], ["Zn", 0.973, 0.5592, 0.53], ["O", 0.2233, 0.4616, 0.4547], ["O", 0.7206, 0.572, 0.9667], ["Zn", 0.7218, 0.0201, 0.3319], ["Zn", 0.3118, 0.9518, 0.3621], ["Zn", 0.5043, 0.1109, 0.4032], ["O", 0.9801, 0.5414, 0.3621], ["O", 0.0052, 0.8434, 0.2083], ["O", 0.3587, 0.8537, 0.8621], ["O", 0.3387, 0.1249, 0.3827], ["O", 0.9174, 0.0002, 0.9636]]}, "structure_after_r2scan": {"lattice_angstrom": [[11.191, -0.371, -0.265], [-0.371, 11.227, 0.138], [-0.265, 0.138, 11.619]], "sites_fractional": [["O", 0.807, 0.6367, 0.2345], ["O", 0.6009, 0.996, 0.4817], ["Zn", 0.4113, 0.2248, 0.9771], ["O", 0.1523, 0.3287, 0.7806], ["Sc", 0.811, 0.9074, 0.8305], ["Sc", 0.1721, 0.4207, 0.6253], ["Sc", 0.0919, 0.0903, 0.9978], ["Sc", 0.7078, 0.5933, 0.5915], ["O", 0.344, 0.312, 0.2161], ["Zn", 0.9976, 0.6831, 0.2629], ["O", 0.0971, 0.3832, 0.1949], ["Sc", 0.6363, 0.0857, 0.1287], ["Zn", 0.6409, 0.6828, 0.8928], ["O", 0.6165, 0.4577, 0.2153], ["Sc", 0.812, 0.46, 0.2977], ["Zn", 0.2462, 0.4146, 0.1299], ["Sc", 0.6793, 0.0495, 0.637], ["O", 0.8469, 0.4097, 0.1307], ["O", 0.8892, 0.0206, 0.4045], ["Sc", 0.4909, 0.4947, 0.7639], ["O", 0.902, 0.3032, 0.3272], ["Sc", 0.5331, 0.9414, 0.8544], ["O", 0.3403, 0.7744, 0.0916], ["Sc", 0.5915, 0.6012, 0.341], ["O", 0.8746, 0.6593, 0.6113], ["O", 0.4351, 0.8367, 0.3595], ["Sc", 0.5208, 0.305, 0.2414], ["Zn", 0.0848, 0.5825, 0.96], ["O", 0.7099, 0.4875, 0.4389], ["O", 0.008, 0.3637, 0.545], ["O", 0.918, 0.7735, 0.8665], ["O", 0.27, 0.1496, 0.045], ["O", 0.1713, 0.6899, 0.8415], ["Sc", 0.3226, 0.9724, 0.0127], ["O", 0.1191, 0.2183, 0.3833], ["O", 0.6126, 0.7061, 0.488], ["O", 0.0484, 0.1105, 0.5885], ["O", 0.4546, 0.1056, 0.8605], ["O", 0.6698, 0.9278, 0.2255], ["Sc", 0.2088, 0.1234, 0.5048], ["Zn", 0.9666, 0.9511, 0.588], ["Zn", 0.8578, 0.5758, 0.0759], ["Zn", 0.7014, 0.3513, 0.0507], ["Zn", 0.6033, 0.2137, 0.8251], ["O", 0.9543, 0.5182, 0.8528], ["O", 0.7005, 0.0633, 0.8278], ["O", 0.0997, 0.5819, 0.6367], ["O", 0.5222, 0.4517, 0.6005], ["Zn", 0.1648, 0.8171, 0.4996], ["O", 0.9255, 0.2194, 0.7768], ["Zn", 0.2954, 0.6417, 0.4024], ["Sc", 0.938, 0.1884, 0.4595], ["Zn", 0.8797, 0.3146, 0.6493], ["O", 0.7611, 0.4252, 0.6653], ["O", 0.089, 0.841, 0.6483], ["O", 0.4268, 0.5468, 0.366], ["O", 0.776, 0.2009, 0.5446], ["O", 0.5177, 0.3004, 0.4213], ["Zn", 0.7754, 0.4803, 0.8299], ["Sc", 0.9798, 0.8346, 0.0261], ["O", 0.8209, 0.9478, 0.663], ["Zn", 0.009, 0.3603, 0.8629], ["O", 0.7932, 0.1648, 0.0897], ["Sc", 0.952, 0.2636, 0.1594], ["O", 0.0137, 0.6604, 0.0825], ["O", 0.0025, 0.2455, 0.9907], ["O", 0.1413, 0.9075, 0.0402], ["O", 0.3201, 0.7497, 0.5509], ["Zn", 0.2265, 0.9303, 0.7502], ["O", 0.0638, 0.1074, 0.177], ["O", 0.3219, 0.5247, 0.725], ["O", 0.5548, 0.9087, 0.687], ["Sc", 0.8372, 0.1639, 0.9209], ["Sc", 0.2402, 0.1527, 0.2306], ["O", 0.1672, 0.7319, 0.3237], ["O", 0.1449, 0.9622, 0.4111], ["Sc", 0.6484, 0.3323, 0.5494], ["O", 0.5608, 0.1978, 0.6565], ["O", 0.6093, 0.1485, 0.2821], ["O", 0.5035, 0.9726, 0.0522], ["O", 0.1661, 0.0531, 0.8456], ["Zn", 0.5742, 0.5697, 0.0829], ["Sc", 0.4867, 0.8482, 0.1929], ["Sc", 0.5053, 0.8314, 0.5284], ["Zn", 0.0066, 0.9831, 0.2907], ["Sc", 0.0841, 0.3948, 0.3639], ["Sc", 0.3285, 0.6929, 0.9431], ["Sc", 0.0014, 0.6886, 0.7415], ["O", 0.4274, 0.3365, 0.8405], ["O", 0.2943, 0.2837, 0.5864], ["O", 0.4778, 0.6013, 0.9315], ["Zn", 0.081, 0.1583, 0.7455], ["Sc", 0.3944, 0.4063, 0.4782], ["O", 0.5541, 0.2485, 0.0763], ["O", 0.3094, 0.9796, 0.1953], ["Zn", 0.2498, 0.6735, 0.6858], ["O", 0.6471, 0.599, 0.7533], ["O", 0.669, 0.8425, 0.9184], ["O", 0.2404, 0.5112, 0.9951], ["Zn", 0.7632, 0.7959, 0.2119], ["O", 0.3044, 0.0411, 0.6378], ["Sc", 0.3871, 0.1827, 0.7074], ["Zn", 0.2061, 0.8193, 0.1823], ["O", 0.7289, 0.3143, 0.8912], ["O", 0.5736, 0.6999, 0.19], ["Zn", 0.2781, 0.4192, 0.8645], ["Zn", 0.9652, 0.5542, 0.5258], ["O", 0.2244, 0.4754, 0.4597], ["O", 0.7142, 0.5507, 0.9827], ["Zn", 0.7209, 0.0147, 0.3649], ["Zn", 0.3102, 0.9417, 0.3605], ["Zn", 0.5075, 0.1219, 0.419], ["O", 0.9749, 0.539, 0.364], ["O", 0.9387, 0.8478, 0.1996], ["O", 0.3566, 0.8645, 0.8662], ["O", 0.3401, 0.1155, 0.3845], ["O", 0.9213, 0.9998, 0.9499]]}, "run_times": ["r²SCAN and HSE06 on the channel's crystal in our DFT code (4 atoms): 11 s on 16 vCPUs (Intel Xeon).", "melt, quench and vibrations of the glass with PET-MAD, 6 runs (117 atoms): 2,335 to 2,474 s each on 4 vCPUs (AMD EPYC).", "r²SCAN relaxation of the glass in our DFT code, 6 runs (117 atoms): 171 to 664 s each on 16 vCPUs (AMD EPYC, Intel Xeon).", "levels of the glass in our DFT code, once with HSE06 and twice with dielectric-dependent PBE0, 6 runs (117 atoms): 334 to 856 s each on 16 vCPUs (AMD EPYC, Intel Xeon).", "melt and quench of the insulator on the channel with PET-MAD, 10 runs (303 atoms): 978 to 2,049 s each on 16 vCPUs (AMD EPYC, Intel Xeon).", "r²SCAN relaxation of the stack in our DFT code, 10 runs (393 atoms): 326 to 1,011 s each on 16 vCPUs (AMD EPYC, Intel Xeon)."]}